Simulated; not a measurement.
{"material": "YGe on ZnS(110)", "family": "metallic compounds on III–V and II–VI semiconductors", "design": {"semiconductor": "ZnS", "face": "(110)", "contact": "YGe"}, "name": "YGe on ZnS(110)", "semiconductor": "ZnS", "semiconductor_face": "(110)", "contact": "YGe", "contact_structure": "CrB type", "contact_space_group": "Cmcm", "spin": "none, so any magnetic order is left out", "terminating_element": null, "segregated_element": null, "method": "Periodic cells of alternating semiconductor and contact, each with two interfaces and its own orientation of the contact, which takes the strain. The learned potential PET-MAD chose each cell's endings and arrangement. Our DFT code then relaxed all but the semiconductor's middle in r²SCAN (PAW, 480 eV). A barrier joins r²SCAN's Fermi level to the bulk's HSE06 band edges through the electrostatic potential in that middle, with spin–orbit coupling in the valence edge. It and the interface energy are means of the cell's two interfaces. The interface energy is against the bulk semiconductor and the strained contact, whose strain energy is the learned potential's, at the chemical potentials given, which are in the middle of any range that is left free, and against the pure element for any added atoms. That with no reservoir has each cell at the potentials that favour it least, of those that the two crystals allow. A relaxation has settled once its forces are under 0.12 eV/Å and the next step promises under 0.03 eV, or once they are under 0.35 eV/Å and two steps have gained under 0.03 eV.", "check_against_measurements": {"summary": "This method failed its comparison with measurements on such contacts. Against 47 published barriers of cleanly laid contacts on III–V crystals, nearly all pure metals and two on an antimony-covered face, it was 0.30 eV off (root mean square), and 0.19 eV too low on average. The difference between two contacts on one crystal was 0.22 eV off, which is worse than the 0.17 eV of predicting none, though the difference between two semiconductors under one metal did beat that. These compounds, the ordered alloys and interface energies are unchecked. So these values are this method's, and aren't known to be a real contact's.", "properties": {}}, "notes": ["every interface is clean and at 0 K; the search lets the outer 3 to 4 Å of each crystal mix, which for a reactive metal can take up most or all of the contact, as that may be only 11 Å thick", "the search is short and can miss the lowest arrangement, and the barriers have no image lowering or band bending", "the k-mesh is shifted to leave out the zone's centre, so states at a band's very edge aren't sampled; a negative barrier means that the Fermi level lies in the band, and its size is rough", "VASP supplied the band edges' small steps from the k-mesh to the true extrema, and the spin–orbit shift", "the comparison with measurements above has no II–VI crystal; in a separate one, electron barriers on ZnS, ZnTe and CdTe were nearly 0.4 eV too low"], "caution": "Some of these results are doubtful; see the notes after them.", "electron_barrier_eV": 0.94, "hole_barrier_eV": 2.42, "hse06_band_gap_eV": 3.36, "interface_energy_J_per_m2": -1.11, "interface_energy_with_no_reservoir_J_per_m2": 0.39, "values_are": "means over the cells", "cells_without_a_result": 0, "barrier_standard_error_eV": 0.25, "barrier_standard_error_is": "from the difference between a cell's two interfaces", "chemical_potentials_against_the_elements_eV": {"Zn": -0.98, "S": -0.98, "Y": -1.0, "Ge": -1.0}, "cells": [{"contact_face": "(110)", "contact_strains_percent": [-3.7, -6.7], "area_angstrom2": 41.1, "formula": "Ge12S27Y17Zn23", "electron_barrier_eV": 0.84, "hole_barrier_eV": 2.52, "interface_energy_J_per_m2": -1.55, "rough_electron_barriers_at_the_semiconductors_upper_and_lower_faces_from_the_field_in_its_middle_eV": [1.46, 0.23], "k_mesh": [4, 4, 1], "largest_force_eV_per_angstrom": 0.047, "relaxation_settled": true, "thickest_mixed_layer_angstrom": 2.0, "contact_atoms": 29, "contact_atoms_over_3.6_angstrom_from_the_semiconductors": 20, "structure_from_the_learned_potential": {"lattice_angstrom": [[3.81, 5.388, 0.0], [-3.81, 5.388, 0.0], [0.488, -0.96, 39.396]], "species": ["Ge", "Ge", "Ge", "Ge", "Y", "Y", "Y", "Y", "S", "S", "S", "S", "Zn", "Zn", "Zn", "Zn", "S", "S", "S", "S", "Zn", "Zn", "S", "S", "Zn", "Zn", "S", "S", "Zn", "Zn", "S", "S", "Zn", "Zn", "S", "S", "Zn", "Zn", "S", "S", "Zn", "Zn", "S", "S", "Zn", "Zn", "S", "Zn", "S", "Zn", "Zn", "Zn", "S", "Zn", "Y", "S", "S", "S", "S", "Y", "Y", "Y", "Y", "Ge", "Ge", "Ge", "Ge", "Y", "Y", "Y", "Y", "Ge", "Ge", "Ge", "Ge", "Y", "Y", "Y", "Y"], "cartesian_positions_angstrom": [[0.002, 3.077, -15.115], [0.002, 8.465, -15.115], [1.908, 6.925, -14.257], [-1.902, 6.925, -14.257], [-1.903, 4.335, -13.369], [1.907, 4.335, -13.369], [0.002, 7.049, -11.984], [0.002, 1.661, -11.983], [0.0, 4.328, -11.448], [0.0, 9.716, -11.448], [1.908, 6.825, -9.692], [-1.902, 6.825, -9.692], [0.003, 5.397, -9.365], [0.003, 10.785, -9.364], [1.906, 8.071, -7.69], [-1.904, 8.071, -7.69], [0.002, 4.029, -7.578], [0.002, 9.417, -7.578], [-1.904, 6.75, -5.76], [1.906, 6.75, -5.759], [-3.808, 5.406, -5.676], [0.002, 5.406, -5.676], [0.0, 9.429, -3.81], [0.0, 4.041, -3.81], [1.905, 2.694, -3.81], [1.905, 8.082, -3.81], [-1.905, 6.735, -1.905], [1.905, 6.735, -1.905], [0.0, 0.0, -1.905], [0.0, 5.388, -1.905], [0.0, 9.429, 0.0], [0.0, 4.041, 0.0], [-1.905, 8.082, 0.0], [-1.905, 2.694, 0.0], [-1.905, 6.735, 1.905], [1.905, 6.735, 1.905], [-3.81, 5.388, 1.905], [0.0, 5.388, 1.905], [0.0, 9.429, 3.81], [0.0, 4.041, 3.81], [1.905, 2.694, 3.81], [-1.905, 2.694, 3.81], [-1.939, 6.745, 5.749], [1.928, 6.764, 5.727], [-3.834, 5.36, 5.68], [0.004, 5.427, 5.72], [-0.123, 9.258, 7.562], [1.953, 8.185, 7.591], [-0.005, 4.23, 7.76], [-2.125, 7.842, 7.912], [-3.392, 5.813, 8.632], [0.084, 5.669, 9.612], [2.127, 6.888, 9.51], [-0.229, 7.982, 10.459], [0.523, 1.845, 11.115], [0.504, 9.936, 11.551], [0.454, 4.47, 11.604], [-1.409, 7.203, 13.142], [2.41, 7.199, 13.132], [2.398, 4.52, 13.522], [-1.425, 4.494, 13.543], [0.495, 7.228, 15.053], [0.492, 1.845, 15.087], [0.496, 4.627, 15.91], [0.486, 10.012, 15.917], [-1.421, 3.104, 16.809], [-1.407, 8.49, 16.812], [-1.411, 5.878, 17.908], [2.392, 5.879, 17.909], [0.491, 8.665, 19.036], [0.49, 3.275, 19.029], [0.49, 6.088, 20.197], [0.491, 0.701, 20.196], [2.394, 4.523, 20.884], [-1.414, 4.523, 20.884], [-1.415, 7.334, 22.053], [2.395, 7.334, 22.052], [0.49, 10.115, 23.185], [0.49, 4.727, 23.186]]}, "structure_relaxed_in_r2scan": {"lattice_angstrom": [[3.81, 5.388, 0.0], [-3.81, 5.388, 0.0], [0.494, -0.877, 39.358]], "species": ["Ge", "Ge", "Ge", "Ge", "Y", "Y", "Y", "Y", "S", "S", "S", "S", "Zn", "Zn", "Zn", "Zn", "S", "S", "S", "S", "Zn", "Zn", "S", "S", "Zn", "Zn", "S", "S", "Zn", "Zn", "S", "S", "Zn", "Zn", "S", "S", "Zn", "Zn", "S", "S", "Zn", "Zn", "S", "S", "Zn", "Zn", "S", "Zn", "S", "Zn", "Zn", "Zn", "S", "Zn", "Y", "S", "S", "S", "S", "Y", "Y", "Y", "Y", "Ge", "Ge", "Ge", "Ge", "Y", "Y", "Y", "Y", "Ge", "Ge", "Ge", "Ge", "Y", "Y", "Y", "Y"], "cartesian_positions_angstrom": [[0.003, 3.048, -15.067], [0.003, 8.436, -15.067], [1.908, 6.896, -14.3], [-1.902, 6.896, -14.3], [-1.902, 4.328, -13.351], [1.908, 4.328, -13.351], [0.003, 7.064, -12.006], [0.003, 1.676, -12.006], [0.003, 4.33, -11.431], [0.003, 9.718, -11.43], [1.907, 6.815, -9.662], [-1.903, 6.815, -9.662], [0.002, 5.388, -9.366], [0.002, 10.776, -9.365], [1.907, 8.073, -7.696], [-1.903, 8.073, -7.696], [0.002, 4.03, -7.565], [0.002, 9.418, -7.564], [-1.904, 6.754, -5.75], [1.906, 6.754, -5.75], [-3.809, 5.411, -5.675], [0.001, 5.411, -5.675], [0.0, 9.429, -3.81], [0.0, 4.041, -3.81], [1.905, 2.694, -3.81], [1.905, 8.082, -3.81], [-1.905, 6.735, -1.905], [1.905, 6.735, -1.905], [0.0, 0.0, -1.905], [0.0, 5.388, -1.905], [0.0, 9.429, 0.0], [0.0, 4.041, 0.0], [-1.905, 8.082, 0.0], [-1.905, 2.694, 0.0], [-1.905, 6.735, 1.905], [1.905, 6.735, 1.905], [-3.81, 5.388, 1.905], [0.0, 5.388, 1.905], [0.0, 9.429, 3.81], [0.0, 4.041, 3.81], [1.905, 2.694, 3.81], [-1.905, 2.694, 3.81], [-1.927, 6.735, 5.72], [1.929, 6.775, 5.722], [-3.824, 5.373, 5.681], [0.01, 5.422, 5.746], [-0.13, 9.274, 7.553], [1.944, 8.214, 7.6], [0.008, 4.214, 7.756], [-2.104, 7.774, 7.949], [-3.514, 5.83, 8.631], [0.134, 5.641, 9.622], [2.112, 6.906, 9.494], [-0.264, 7.981, 10.416], [0.554, 1.827, 11.141], [0.502, 9.9, 11.52], [0.454, 4.457, 11.602], [-1.407, 7.17, 13.137], [2.428, 7.17, 13.109], [2.404, 4.484, 13.528], [-1.423, 4.452, 13.546], [0.503, 7.206, 15.046], [0.494, 1.818, 15.083], [0.497, 4.625, 15.96], [0.489, 10.006, 15.974], [-1.418, 3.101, 16.783], [-1.401, 8.484, 16.78], [-1.409, 5.888, 17.924], [2.402, 5.89, 17.924], [0.495, 8.692, 19.042], [0.497, 3.307, 19.032], [0.496, 6.119, 20.195], [0.497, 0.734, 20.194], [2.4, 4.544, 20.873], [-1.408, 4.543, 20.873], [-1.409, 7.36, 22.026], [2.402, 7.36, 22.027], [0.496, 10.163, 23.144], [0.496, 4.775, 23.145]]}}, {"contact_face": "(010)", "contact_strains_percent": [3.8, -2.8], "area_angstrom2": 102.6, "formula": "Ge24S71Y35Zn63", "electron_barrier_eV": 1.07, "hole_barrier_eV": 2.29, "interface_energy_J_per_m2": -0.87, "rough_electron_barriers_at_the_semiconductors_upper_and_lower_faces_from_the_field_in_its_middle_eV": [0.71, 1.43], "k_mesh": [4, 2, 1], "largest_force_eV_per_angstrom": 0.104, "relaxation_settled": true, "thickest_mixed_layer_angstrom": 2.6, "contact_atoms": 59, "contact_atoms_over_3.6_angstrom_from_the_semiconductors": 32, "structure_from_the_learned_potential": {"lattice_angstrom": [[-7.62, 5.388, 0.0], [-3.81, -10.776, 0.0], [0.611, -0.901, 40.471]], "species": ["Ge", "Ge", "Ge", "Ge", "Ge", "Ge", "Y", "Y", "Y", "Y", "Y", "Y", "Zn", "S", "S", "Zn", "Y", "S", "S", "Y", "S", "Zn", "Y", "Y", "Y", "S", "S", "Zn", "S", "S", "Zn", "S", "S", "Zn", "Zn", "S", "Zn", "S", "S", "Zn", "Zn", "Zn", "Zn", "Zn", "Zn", "S", "S", "Zn", "S", "S", "S", "S", "S", "S", "S", "S", "Zn", "Zn", "Zn", "Zn", "Zn", "S", "S", "S", "S", "S", "Zn", "Zn", "Zn", "Zn", "Zn", "S", "S", "S", "S", "S", "Zn", "Zn", "Zn", "Zn", "Zn", "S", "S", "S", "S", "S", "Zn", "Zn", "Zn", "Zn", "Zn", "S", "S", "S", "S", "S", "Zn", "Zn", "Zn", "Zn", "Zn", "S", "S", "S", "S", "S", "Zn", "Zn", "Zn", "Zn", "Zn", "S", "S", "S", "S", "S", "Zn", "Zn", "Zn", "Zn", "Zn", "S", "S", "S", "S", "S", "Zn", "Zn", "Zn", "Zn", "Zn", "Zn", "Zn", "Zn", "Zn", "Zn", "S", "S", "S", "S", "S", "S", "S", "S", "Y", "Zn", "Y", "Zn", "Zn", "S", "S", "S", "Y", "Y", "Y", "Y", "S", "Y", "Y", "Y", "Y", "Y", "Y", "Ge", "Ge", "Ge", "Ge", "Ge", "Ge", "Ge", "Ge", "Ge", "Ge", "Ge", "Ge", "Y", "Y", "Y", "Y", "Y", "Y", "Y", "Y", "Y", "Y", "Y", "Y", "Ge", "Ge", "Ge", "Ge", "Ge", "Ge"], "cartesian_positions_angstrom": [[-3.858, -5.175, -17.071], [-7.809, 2.08, -16.987], [-2.154, 0.33, -16.981], [-9.675, -3.274, -16.96], [-7.9, -6.683, -16.873], [-5.924, -1.311, -16.616], [-6.958, 4.808, -16.494], [-4.952, -7.816, -16.328], [-4.925, 1.353, -16.257], [-3.012, -2.382, -16.211], [-8.728, -0.599, -16.116], [-6.542, -4.212, -16.045], [-10.558, -4.066, -14.276], [-5.904, -6.434, -14.256], [-4.376, -3.306, -14.046], [-0.416, -1.035, -13.915], [-8.581, -6.487, -13.831], [-7.93, -3.639, -13.695], [-5.084, 1.614, -13.55], [-5.833, -0.991, -13.497], [-8.415, -0.013, -13.468], [-4.053, -7.526, -13.288], [-5.894, -4.737, -12.186], [-2.196, -3.342, -12.16], [-9.042, -2.125, -11.795], [-7.706, 3.793, -11.583], [-3.608, -5.963, -11.54], [-5.681, 2.593, -11.362], [-4.036, -1.42, -11.391], [-7.697, -6.587, -11.314], [-6.211, -1.983, -10.626], [-1.894, 1.411, -9.758], [-9.611, -3.873, -9.694], [-0.1, 0.015, -9.7], [-7.554, -0.167, -9.635], [-1.792, -4.064, -9.543], [-3.684, 0.037, -9.547], [-5.687, 1.295, -9.499], [-5.812, -4.034, -9.443], [-7.848, -5.338, -9.366], [-3.76, -5.248, -9.252], [-5.736, -8.198, -7.774], [-9.547, -2.693, -7.64], [-5.733, 2.697, -7.613], [-1.829, -2.652, -7.635], [-7.582, 4.103, -7.715], [-3.774, -1.35, -7.64], [-5.707, -2.615, -7.47], [-7.624, -6.758, -7.595], [-7.636, -1.337, -7.567], [-3.854, -6.764, -7.58], [-5.716, -4.062, -5.696], [-5.71, 1.345, -5.72], [-1.903, -4.017, -5.742], [-5.714, -9.413, -5.752], [-9.53, -4.037, -5.743], [-3.788, 0.001, -5.713], [-7.636, -5.399, -5.702], [-0.009, -0.002, -5.737], [-3.795, -5.384, -5.688], [-7.626, 0.029, -5.674], [-3.81, -1.347, -3.81], [-7.62, -6.735, -3.81], [-7.62, 4.041, -3.81], [-3.81, -6.735, -3.81], [-7.62, -1.347, -3.81], [-5.715, -8.082, -3.81], [-5.715, -2.694, -3.81], [-9.525, -2.694, -3.81], [-1.905, -2.694, -3.81], [-5.715, 2.694, -3.81], [-5.715, -9.429, -1.905], [-5.715, -4.041, -1.905], [-9.525, -4.041, -1.905], [-1.905, -4.041, -1.905], [-5.715, 1.347, -1.905], [-3.81, -5.388, -1.905], [-3.81, 0.0, -1.905], [-7.62, 0.0, -1.905], [-3.81, -10.776, -1.905], [-7.62, -5.388, -1.905], [-3.81, -6.735, 0.0], [-3.81, -1.347, 0.0], [-7.62, -1.347, 0.0], [-7.62, 4.041, 0.0], [-7.62, -6.735, 0.0], [-1.905, -2.694, 0.0], [-5.715, -8.082, 0.0], [-5.715, 2.694, 0.0], [-9.525, -2.694, 0.0], [-5.715, -2.694, 0.0], [-1.905, -4.041, 1.905], [-5.715, -9.429, 1.905], [-5.715, 1.347, 1.905], [-9.525, -4.041, 1.905], [-5.715, -4.041, 1.905], [-3.81, -10.776, 1.905], [-3.81, -5.388, 1.905], [-7.62, -5.388, 1.905], [-7.62, 0.0, 1.905], [-3.81, 0.0, 1.905], [-7.62, 4.041, 3.81], [-3.81, -6.735, 3.81], [-7.62, -6.735, 3.81], [-7.62, -1.347, 3.81], [-3.81, -1.347, 3.81], [-9.525, -2.694, 3.81], [-1.905, -2.694, 3.81], [-5.715, -2.694, 3.81], [-5.715, 2.694, 3.81], [-5.715, -8.082, 3.81], [-9.535, -4.025, 5.75], [-1.912, -4.059, 5.723], [-5.738, -4.015, 5.758], [-5.679, 1.344, 5.74], [-5.707, -9.402, 5.752], [-7.602, 0.019, 5.676], [-0.007, 0.005, 5.679], [-3.78, -0.004, 5.698], [-7.629, -5.388, 5.704], [-3.836, -5.368, 5.683], [-7.593, 3.878, 7.481], [-7.64, -1.341, 7.604], [-3.773, -1.36, 7.611], [-3.861, -6.644, 7.636], [-7.606, -6.694, 7.686], [-9.611, -2.614, 7.611], [-5.699, -2.642, 7.653], [-5.687, -8.079, 7.691], [-1.935, -2.769, 7.657], [-5.635, 2.605, 7.718], [-7.515, 0.309, 9.154], [-7.609, -4.964, 9.166], [-7.65, 5.324, 9.17], [-3.741, 0.032, 9.452], [-3.994, -5.312, 9.537], [-9.638, -3.967, 9.544], [-1.812, 1.333, 9.565], [-1.931, -4.123, 9.644], [-5.621, 1.374, 9.693], [-5.768, -3.765, 9.724], [-7.662, 4.225, 11.264], [-4.855, -6.628, 11.278], [-3.534, -1.32, 11.394], [-3.717, -9.024, 11.714], [-5.465, -2.482, 12.188], [-1.77, -3.254, 12.24], [-3.049, -6.216, 12.682], [-1.51, -0.399, 13.051], [-8.962, -4.338, 13.083], [-7.47, -7.848, 13.118], [-7.047, 1.034, 13.114], [-6.378, -5.336, 13.225], [-4.4, 0.358, 13.288], [-6.163, 3.805, 13.399], [-8.015, -1.654, 13.408], [-3.968, -4.138, 13.56], [-5.169, -2.597, 15.626], [-3.331, -6.001, 15.703], [-1.45, -0.665, 15.821], [-7.178, -7.915, 15.818], [-9.048, -4.263, 15.818], [-7.162, 1.123, 15.837], [-4.315, 0.141, 16.22], [-6.206, -5.245, 16.239], [-8.053, -1.597, 16.275], [-6.214, 3.825, 16.313], [-4.294, -8.731, 16.46], [-2.35, -3.368, 16.556], [-5.225, -6.991, 18.188], [-3.344, -1.6, 18.2], [-10.983, -5.118, 18.19], [-7.157, -3.346, 18.235], [-9.067, 0.249, 18.209], [-5.261, 2.034, 18.229], [-9.968, -2.449, 18.759], [-8.078, 2.942, 18.79], [-8.096, -6.042, 18.756], [-4.336, -4.285, 18.751], [-6.183, -0.683, 18.746], [-2.436, 1.106, 18.764], [-5.295, -6.94, 21.211], [-3.418, -1.575, 21.219], [-11.012, -5.113, 21.142], [-7.077, -3.324, 21.266], [-9.058, 0.245, 21.16], [-5.248, 2.068, 21.161], [-10.002, -2.459, 21.744], [-8.156, 2.934, 21.733], [-8.15, -5.991, 21.735], [-4.242, -4.303, 21.758], [-6.221, -0.62, 21.835], [-2.406, 1.102, 21.701]]}, "structure_relaxed_in_r2scan": {"lattice_angstrom": [[-7.62, 5.388, 0.0], [-3.81, -10.776, 0.0], [0.673, -0.855, 40.481]], "species": ["Ge", "Ge", "Ge", "Ge", "Ge", "Ge", "Y", "Y", "Y", "Y", "Y", "Y", "Zn", "S", "S", "Zn", "Y", "S", "S", "Y", "S", "Zn", "Y", "Y", "Y", "S", "S", "Zn", "S", "S", "Zn", "S", "S", "Zn", "Zn", "S", "Zn", "S", "S", "Zn", "Zn", "Zn", "Zn", "Zn", "Zn", "S", "S", "Zn", "S", "S", "S", "S", "S", "S", "S", "S", "Zn", "Zn", "Zn", "Zn", "Zn", "S", "S", "S", "S", "S", "Zn", "Zn", "Zn", "Zn", "Zn", "S", "S", "S", "S", "S", "Zn", "Zn", "Zn", "Zn", "Zn", "S", "S", "S", "S", "S", "Zn", "Zn", "Zn", "Zn", "Zn", "S", "S", "S", "S", "S", "Zn", "Zn", "Zn", "Zn", "Zn", "S", "S", "S", "S", "S", "Zn", "Zn", "Zn", "Zn", "Zn", "S", "S", "S", "S", "S", "Zn", "Zn", "Zn", "Zn", "Zn", "S", "S", "S", "S", "S", "Zn", "Zn", "Zn", "Zn", "Zn", "Zn", "Zn", "Zn", "Zn", "Zn", "S", "S", "S", "S", "S", "S", "S", "S", "Y", "Zn", "Y", "Zn", "Zn", "S", "S", "S", "Y", "Y", "Y", "Y", "S", "Y", "Y", "Y", "Y", "Y", "Y", "Ge", "Ge", "Ge", "Ge", "Ge", "Ge", "Ge", "Ge", "Ge", "Ge", "Ge", "Ge", "Y", "Y", "Y", "Y", "Y", "Y", "Y", "Y", "Y", "Y", "Y", "Y", "Ge", "Ge", "Ge", "Ge", "Ge", "Ge"], "cartesian_positions_angstrom": [[-3.894, -5.24, -17.05], [-7.833, 1.996, -16.983], [-2.214, 0.31, -16.941], [-9.754, -3.322, -17.011], [-7.971, -6.753, -16.883], [-5.927, -1.405, -16.698], [-7.036, 4.764, -16.53], [-4.998, -7.839, -16.333], [-4.981, 1.298, -16.266], [-3.022, -2.45, -16.233], [-8.767, -0.659, -16.131], [-6.613, -4.281, -16.06], [-10.47, -3.95, -14.418], [-5.97, -6.452, -14.264], [-4.368, -3.316, -14.053], [-0.497, -1.037, -13.926], [-8.654, -6.523, -13.772], [-8.064, -3.77, -13.738], [-5.06, 1.584, -13.538], [-5.762, -1.025, -13.445], [-8.357, -0.042, -13.518], [-3.988, -7.376, -13.417], [-5.919, -4.699, -12.179], [-2.156, -3.325, -12.128], [-8.95, -2.113, -11.824], [-7.614, 3.842, -11.604], [-3.569, -5.922, -11.582], [-5.641, 2.57, -11.315], [-3.973, -1.416, -11.362], [-7.658, -6.618, -11.292], [-6.251, -2.05, -10.792], [-1.866, 1.408, -9.731], [-9.577, -3.878, -9.691], [-0.061, 0.02, -9.691], [-7.54, -0.228, -9.654], [-1.775, -4.039, -9.511], [-3.671, 0.041, -9.552], [-5.681, 1.282, -9.468], [-5.79, -4.02, -9.433], [-7.806, -5.33, -9.371], [-3.744, -5.232, -9.293], [-5.722, -8.183, -7.774], [-9.534, -2.69, -7.657], [-5.723, 2.697, -7.619], [-1.836, -2.639, -7.639], [-7.572, 4.103, -7.7], [-3.775, -1.339, -7.622], [-5.715, -2.6, -7.494], [-7.615, -6.754, -7.587], [-7.641, -1.336, -7.537], [-3.841, -6.751, -7.603], [-5.71, -4.053, -5.691], [-5.709, 1.352, -5.708], [-1.907, -4.011, -5.728], [-5.709, -9.409, -5.742], [-9.527, -4.034, -5.734], [-3.789, 0.01, -5.721], [-7.628, -5.388, -5.709], [-0.005, 0.004, -5.745], [-3.796, -5.386, -5.709], [-7.63, 0.036, -5.685], [-3.81, -1.347, -3.81], [-7.62, -6.735, -3.81], [-7.62, 4.041, -3.81], [-3.81, -6.735, -3.81], [-7.62, -1.347, -3.81], [-5.715, -8.082, -3.81], [-5.715, -2.694, -3.81], [-9.525, -2.694, -3.81], [-1.905, -2.694, -3.81], [-5.715, 2.694, -3.81], [-5.715, -9.429, -1.905], [-5.715, -4.041, -1.905], [-9.525, -4.041, -1.905], [-1.905, -4.041, -1.905], [-5.715, 1.347, -1.905], [-3.81, -5.388, -1.905], [-3.81, 0.0, -1.905], [-7.62, 0.0, -1.905], [-3.81, -10.776, -1.905], [-7.62, -5.388, -1.905], [-3.81, -6.735, 0.0], [-3.81, -1.347, 0.0], [-7.62, -1.347, 0.0], [-7.62, 4.041, 0.0], [-7.62, -6.735, 0.0], [-1.905, -2.694, 0.0], [-5.715, -8.082, 0.0], [-5.715, 2.694, 0.0], [-9.525, -2.694, 0.0], [-5.715, -2.694, 0.0], [-1.905, -4.041, 1.905], [-5.715, -9.429, 1.905], [-5.715, 1.347, 1.905], [-9.525, -4.041, 1.905], [-5.715, -4.041, 1.905], [-3.81, -10.776, 1.905], [-3.81, -5.388, 1.905], [-7.62, -5.388, 1.905], [-7.62, 0.0, 1.905], [-3.81, 0.0, 1.905], [-7.62, 4.041, 3.81], [-3.81, -6.735, 3.81], [-7.62, -6.735, 3.81], [-7.62, -1.347, 3.81], [-3.81, -1.347, 3.81], [-9.525, -2.694, 3.81], [-1.905, -2.694, 3.81], [-5.715, -2.694, 3.81], [-5.715, 2.694, 3.81], [-5.715, -8.082, 3.81], [-9.537, -4.025, 5.743], [-1.912, -4.052, 5.722], [-5.739, -4.016, 5.746], [-5.685, 1.345, 5.732], [-5.712, -9.401, 5.752], [-7.608, 0.02, 5.674], [-0.012, 0.009, 5.685], [-3.783, -0.003, 5.703], [-7.631, -5.391, 5.706], [-3.836, -5.362, 5.679], [-7.6, 3.894, 7.488], [-7.648, -1.347, 7.591], [-3.783, -1.363, 7.606], [-3.861, -6.654, 7.611], [-7.613, -6.704, 7.677], [-9.619, -2.625, 7.627], [-5.704, -2.651, 7.66], [-5.69, -8.085, 7.715], [-1.94, -2.759, 7.674], [-5.643, 2.613, 7.715], [-7.533, 0.314, 9.13], [-7.636, -4.965, 9.153], [-7.653, 5.331, 9.2], [-3.744, 0.012, 9.476], [-3.998, -5.315, 9.508], [-9.649, -3.959, 9.545], [-1.831, 1.332, 9.575], [-1.936, -4.122, 9.632], [-5.63, 1.358, 9.664], [-5.785, -3.792, 9.696], [-7.653, 4.219, 11.275], [-4.787, -6.636, 11.252], [-3.528, -1.341, 11.411], [-3.72, -9.054, 11.819], [-5.397, -2.477, 12.322], [-1.755, -3.317, 12.288], [-3.043, -6.235, 12.738], [-1.493, -0.49, 13.051], [-8.917, -4.352, 13.064], [-7.466, -7.831, 13.111], [-7.021, 1.019, 13.095], [-6.354, -5.374, 13.174], [-4.388, 0.384, 13.259], [-6.152, 3.796, 13.386], [-8.0, -1.659, 13.409], [-4.0, -4.142, 13.593], [-5.181, -2.564, 15.658], [-3.318, -5.997, 15.715], [-1.426, -0.66, 15.824], [-7.164, -7.901, 15.797], [-9.067, -4.24, 15.809], [-7.163, 1.152, 15.819], [-4.297, 0.15, 16.205], [-6.205, -5.232, 16.31], [-8.071, -1.571, 16.269], [-6.2, 3.837, 16.312], [-4.286, -8.707, 16.411], [-2.331, -3.355, 16.521], [-5.226, -6.944, 18.153], [-3.327, -1.583, 18.193], [-10.965, -5.118, 18.186], [-7.143, -3.345, 18.228], [-9.059, 0.27, 18.194], [-5.245, 2.034, 18.203], [-9.968, -2.438, 18.74], [-8.066, 2.94, 18.789], [-8.094, -6.034, 18.762], [-4.313, -4.256, 18.767], [-6.17, -0.672, 18.731], [-2.415, 1.13, 18.75], [-5.282, -6.919, 21.196], [-3.372, -1.548, 21.2], [-11.015, -5.114, 21.125], [-7.084, -3.33, 21.223], [-9.047, 0.248, 21.137], [-5.239, 2.055, 21.134], [-10.013, -2.436, 21.728], [-8.132, 2.912, 21.684], [-8.142, -5.996, 21.724], [-4.235, -4.271, 21.731], [-6.208, -0.628, 21.83], [-2.386, 1.133, 21.694]]}}, {"contact_face": "(010)", "contact_strains_percent": [6.9, -5.7], "area_angstrom2": 102.6, "formula": "Ge24S70Y34Zn63", "electron_barrier_eV": 0.9, "hole_barrier_eV": 2.46, "interface_energy_J_per_m2": -0.92, "rough_electron_barriers_at_the_semiconductors_upper_and_lower_faces_from_the_field_in_its_middle_eV": [0.7, 1.1], "k_mesh": [4, 2, 1], "largest_force_eV_per_angstrom": 0.106, "relaxation_settled": true, "thickest_mixed_layer_angstrom": 3.2, "contact_atoms": 58, "contact_atoms_over_3.6_angstrom_from_the_semiconductors": 30, "structure_from_the_learned_potential": {"lattice_angstrom": [[-7.62, 5.388, 0.0], [-3.81, -10.776, 0.0], [2.776, -4.385, 39.414]], "species": ["Ge", "Ge", "Ge", "Ge", "Ge", "Ge", "Y", "Y", "Y", "Y", "Y", "Y", "S", "Zn", "Zn", "S", "S", "S", "S", "S", "Y", "S", "Zn", "Y", "Y", "Y", "S", "Zn", "S", "Zn", "S", "Zn", "S", "Zn", "S", "S", "S", "S", "S", "Zn", "Zn", "Zn", "Zn", "Zn", "Zn", "Zn", "Zn", "Zn", "S", "S", "S", "S", "S", "S", "S", "S", "S", "S", "Zn", "Zn", "Zn", "Zn", "Zn", "S", "S", "S", "S", "S", "Zn", "Zn", "Zn", "Zn", "Zn", "S", "S", "S", "S", "S", "Zn", "Zn", "Zn", "Zn", "Zn", "S", "S", "S", "S", "S", "Zn", "Zn", "Zn", "Zn", "Zn", "S", "S", "S", "S", "S", "Zn", "Zn", "Zn", "Zn", "Zn", "S", "S", "S", "S", "S", "Zn", "Zn", "Zn", "Zn", "Zn", "S", "S", "S", "S", "S", "Zn", "Zn", "Zn", "Zn", "Zn", "S", "S", "S", "S", "Zn", "Zn", "S", "Zn", "Zn", "Zn", "Zn", "Zn", "S", "S", "S", "S", "Y", "S", "Zn", "Y", "Zn", "S", "Zn", "S", "S", "Y", "Y", "S", "Y", "Y", "Zn", "Zn", "Y", "Y", "Y", "Y", "Y", "Y", "Ge", "Ge", "Ge", "Ge", "Ge", "Ge", "Ge", "Ge", "Ge", "Ge", "Ge", "Ge", "Y", "Y", "Y", "Y", "Y", "Y", "Y", "Y", "Y", "Y", "Y", "Y", "Ge", "Ge", "Ge", "Ge", "Ge", "Ge"], "cartesian_positions_angstrom": [[-5.318, 2.884, -17.113], [-10.884, -4.233, -17.045], [-5.683, -6.305, -16.984], [-7.073, -2.6, -17.114], [-8.882, 1.162, -17.077], [-3.47, -0.947, -16.868], [-4.357, -3.671, -16.313], [-9.705, -1.625, -16.298], [-6.171, 0.187, -16.279], [-2.7, 1.797, -16.084], [-8.31, -5.2, -15.892], [-7.94, 3.865, -15.93], [-3.604, -5.628, -14.687], [-5.799, -6.212, -14.429], [-7.26, -1.72, -14.427], [-1.27, 0.511, -14.171], [-4.752, 1.121, -14.118], [-9.175, -3.059, -13.919], [-9.668, -6.421, -13.784], [-5.394, -3.0, -13.782], [-3.389, -1.121, -13.807], [-1.326, -3.268, -13.424], [-7.523, -6.519, -12.798], [-9.564, -0.527, -12.702], [-6.421, 2.029, -12.234], [-10.81, -4.352, -12.248], [-7.172, -0.718, -11.614], [-5.621, -2.527, -11.469], [-3.956, -7.023, -11.41], [-1.843, -2.492, -11.175], [-3.71, -1.211, -11.201], [-6.263, -7.466, -10.903], [-7.562, 4.124, -10.99], [-7.65, -5.591, -9.868], [-9.462, -4.072, -9.74], [-5.756, -4.04, -9.715], [-1.935, -4.144, -9.564], [-5.662, 1.531, -9.567], [-1.916, 1.448, -9.5], [-3.892, -5.484, -9.581], [-7.494, 0.079, -9.429], [-3.819, 0.151, -9.33], [-11.386, -5.255, -9.165], [-9.504, -2.725, -7.762], [-5.714, -2.758, -7.71], [-1.939, -2.723, -7.609], [-5.743, -8.019, -7.563], [-5.687, 2.786, -7.599], [-7.61, -6.643, -7.678], [-7.598, -1.37, -7.659], [-3.793, -6.743, -7.637], [-3.828, -1.368, -7.594], [-7.659, 4.026, -7.466], [-5.706, -4.037, -5.753], [-5.711, 1.36, -5.743], [-1.897, -4.067, -5.721], [-5.736, -9.415, -5.711], [-9.523, -4.001, -5.774], [-3.823, -0.002, -5.693], [-7.626, -5.366, -5.716], [0.001, 0.058, -5.634], [-3.808, -5.399, -5.715], [-7.6, -0.018, -5.723], [-3.81, -1.347, -3.81], [-7.62, -6.735, -3.81], [-7.62, 4.041, -3.81], [-3.81, -6.735, -3.81], [-7.62, -1.347, -3.81], [-5.715, -8.082, -3.81], [-5.715, -2.694, -3.81], [-9.525, -2.694, -3.81], [-1.905, -2.694, -3.81], [-5.715, 2.694, -3.81], [-5.715, -9.429, -1.905], [-5.715, -4.041, -1.905], [-9.525, -4.041, -1.905], [-1.905, -4.041, -1.905], [-5.715, 1.347, -1.905], [-3.81, -5.388, -1.905], [-3.81, 0.0, -1.905], [-7.62, 0.0, -1.905], [-3.81, -10.776, -1.905], [-7.62, -5.388, -1.905], [-3.81, -6.735, 0.0], [-3.81, -1.347, 0.0], [-7.62, -1.347, 0.0], [-7.62, 4.041, 0.0], [-7.62, -6.735, 0.0], [-1.905, -2.694, 0.0], [-5.715, -8.082, 0.0], [-5.715, 2.694, 0.0], [-9.525, -2.694, 0.0], [-5.715, -2.694, 0.0], [-1.905, -4.041, 1.905], [-5.715, -9.429, 1.905], [-5.715, 1.347, 1.905], [-9.525, -4.041, 1.905], [-5.715, -4.041, 1.905], [-3.81, -10.776, 1.905], [-3.81, -5.388, 1.905], [-7.62, -5.388, 1.905], [-7.62, 0.0, 1.905], [-3.81, 0.0, 1.905], [-7.62, 4.041, 3.81], [-3.81, -6.735, 3.81], [-7.62, -6.735, 3.81], [-7.62, -1.347, 3.81], [-3.81, -1.347, 3.81], [-9.525, -2.694, 3.81], [-1.905, -2.694, 3.81], [-5.715, -2.694, 3.81], [-5.715, 2.694, 3.81], [-5.715, -8.082, 3.81], [-9.505, -4.071, 5.67], [-1.897, -4.038, 5.739], [-5.678, -4.033, 5.73], [-5.713, 1.374, 5.804], [-5.766, -9.456, 5.714], [-7.598, 0.01, 5.693], [-0.03, 0.034, 5.652], [-3.841, -0.058, 5.773], [-7.571, -5.368, 5.671], [-3.801, -5.402, 5.711], [-3.81, -6.872, 7.551], [-7.579, -6.68, 7.595], [-7.483, -1.348, 7.622], [-7.713, 4.133, 7.606], [-9.408, -2.627, 7.452], [-5.732, 2.912, 7.55], [-3.863, -1.362, 7.782], [-1.984, -2.721, 7.661], [-5.781, -8.137, 7.61], [-5.676, -2.857, 7.734], [-3.756, -10.281, 9.1], [-3.781, -5.688, 9.495], [-9.416, -3.759, 9.442], [-1.959, -4.187, 9.479], [-5.721, -4.405, 9.534], [-2.012, 1.338, 9.632], [-7.025, 0.254, 9.749], [-5.686, 2.502, 9.96], [-3.754, -0.449, 10.012], [-7.989, -5.886, 10.198], [-5.271, -1.673, 11.821], [-3.696, -6.778, 11.771], [-6.106, -3.964, 11.834], [-1.798, -1.446, 12.0], [-10.114, -5.092, 12.114], [-8.878, -2.517, 12.154], [-2.846, -4.007, 12.134], [-7.932, 0.305, 12.196], [-5.061, -9.402, 12.254], [-6.874, 3.035, 12.366], [-4.518, 0.718, 12.208], [-6.896, -6.08, 12.97], [-4.06, -6.737, 14.609], [-5.937, -3.264, 14.596], [-2.251, -1.349, 14.691], [-4.077, 2.181, 14.733], [-9.818, -5.0, 14.784], [-7.887, 0.379, 14.813], [-8.769, -2.329, 15.051], [-3.036, -4.064, 15.088], [-4.988, -9.416, 15.141], [-6.9, 3.09, 15.268], [-5.11, -0.546, 15.439], [-6.927, -5.921, 15.455], [-3.381, -8.693, 17.15], [-9.095, -6.856, 17.24], [-3.428, 0.282, 17.178], [-1.453, -3.315, 17.178], [-7.039, -1.481, 17.132], [-5.238, -5.128, 17.13], [-0.523, -0.606, 17.672], [-6.202, 1.26, 17.768], [-4.227, -2.461, 17.657], [-2.333, -6.032, 17.621], [-8.05, -4.144, 17.675], [-6.174, -7.831, 17.677], [-3.331, -8.817, 20.099], [-9.138, -6.806, 20.245], [-3.468, 0.293, 20.105], [-1.469, -3.403, 20.137], [-7.125, -1.453, 20.131], [-5.216, -5.147, 20.05], [-0.703, -0.652, 20.631], [-6.188, 1.228, 20.857], [-4.312, -2.435, 20.651], [-2.402, -6.09, 20.671], [-7.934, -4.165, 20.641], [-6.185, -7.864, 20.673]]}, "structure_relaxed_in_r2scan": {"lattice_angstrom": [[-7.62, 5.388, 0.0], [-3.81, -10.776, 0.0], [2.746, -4.417, 39.421]], "species": ["Ge", "Ge", "Ge", "Ge", "Ge", "Ge", "Y", "Y", "Y", "Y", "Y", "Y", "S", "Zn", "Zn", "S", "S", "S", "S", "S", "Y", "S", "Zn", "Y", "Y", "Y", "S", "Zn", "S", "Zn", "S", "Zn", "S", "Zn", "S", "S", "S", "S", "S", "Zn", "Zn", "Zn", "Zn", "Zn", "Zn", "Zn", "Zn", "Zn", "S", "S", "S", "S", "S", "S", "S", "S", "S", "S", "Zn", "Zn", "Zn", "Zn", "Zn", "S", "S", "S", "S", "S", "Zn", "Zn", "Zn", "Zn", "Zn", "S", "S", "S", "S", "S", "Zn", "Zn", "Zn", "Zn", "Zn", "S", "S", "S", "S", "S", "Zn", "Zn", "Zn", "Zn", "Zn", "S", "S", "S", "S", "S", "Zn", "Zn", "Zn", "Zn", "Zn", "S", "S", "S", "S", "S", "Zn", "Zn", "Zn", "Zn", "Zn", "S", "S", "S", "S", "S", "Zn", "Zn", "Zn", "Zn", "Zn", "S", "S", "S", "S", "Zn", "Zn", "S", "Zn", "Zn", "Zn", "Zn", "Zn", "S", "S", "S", "S", "Y", "S", "Zn", "Y", "Zn", "S", "Zn", "S", "S", "Y", "Y", "S", "Y", "Y", "Zn", "Zn", "Y", "Y", "Y", "Y", "Y", "Y", "Ge", "Ge", "Ge", "Ge", "Ge", "Ge", "Ge", "Ge", "Ge", "Ge", "Ge", "Ge", "Y", "Y", "Y", "Y", "Y", "Y", "Y", "Y", "Y", "Y", "Y", "Y", "Ge", "Ge", "Ge", "Ge", "Ge", "Ge"], "cartesian_positions_angstrom": [[-5.361, 2.882, -17.081], [-10.917, -4.246, -17.117], [-5.672, -6.284, -17.012], [-7.147, -2.602, -17.124], [-8.873, 1.177, -17.112], [-3.549, -0.968, -16.81], [-4.473, -3.66, -16.314], [-9.788, -1.629, -16.304], [-6.216, 0.195, -16.291], [-2.669, 1.787, -16.149], [-8.361, -5.184, -16.023], [-7.984, 3.866, -15.994], [-3.618, -5.576, -14.644], [-5.694, -6.459, -14.482], [-7.277, -1.796, -14.513], [-1.294, 0.492, -14.163], [-4.686, 1.194, -14.039], [-9.197, -3.118, -13.93], [-9.743, -6.436, -13.859], [-5.458, -3.05, -13.746], [-3.408, -1.142, -13.803], [-1.379, -3.289, -13.389], [-7.628, -7.302, -13.381], [-9.484, -0.601, -12.771], [-6.492, 2.024, -12.227], [-10.86, -4.352, -12.264], [-7.147, -0.722, -11.566], [-5.613, -2.535, -11.459], [-3.904, -6.99, -11.389], [-1.846, -2.51, -11.181], [-3.704, -1.237, -11.181], [-6.315, -7.2, -11.204], [-7.553, 4.117, -10.977], [-7.597, -5.552, -9.7], [-9.449, -4.095, -9.701], [-5.714, -4.037, -9.676], [-1.906, -4.121, -9.515], [-5.65, 1.515, -9.542], [-1.87, 1.477, -9.578], [-3.843, -5.491, -9.581], [-7.48, 0.077, -9.41], [-3.758, 0.19, -9.356], [-11.412, -5.25, -9.156], [-9.493, -2.734, -7.776], [-5.685, -2.738, -7.702], [-1.93, -2.708, -7.602], [-5.709, -8.052, -7.631], [-5.682, 2.774, -7.607], [-7.59, -6.681, -7.615], [-7.585, -1.378, -7.639], [-3.774, -6.746, -7.626], [-3.809, -1.342, -7.593], [-7.642, 4.024, -7.45], [-5.692, -4.032, -5.74], [-5.708, 1.355, -5.725], [-1.893, -4.062, -5.706], [-5.722, -9.406, -5.714], [-9.512, -4.0, -5.758], [-3.809, 0.008, -5.699], [-7.614, -5.358, -5.711], [0.007, 0.065, -5.639], [-3.798, -5.401, -5.724], [-7.599, -0.015, -5.729], [-3.81, -1.347, -3.81], [-7.62, -6.735, -3.81], [-7.62, 4.041, -3.81], [-3.81, -6.735, -3.81], [-7.62, -1.347, -3.81], [-5.715, -8.082, -3.81], [-5.715, -2.694, -3.81], [-9.525, -2.694, -3.81], [-1.905, -2.694, -3.81], [-5.715, 2.694, -3.81], [-5.715, -9.429, -1.905], [-5.715, -4.041, -1.905], [-9.525, -4.041, -1.905], [-1.905, -4.041, -1.905], [-5.715, 1.347, -1.905], [-3.81, -5.388, -1.905], [-3.81, 0.0, -1.905], [-7.62, 0.0, -1.905], [-3.81, -10.776, -1.905], [-7.62, -5.388, -1.905], [-3.81, -6.735, 0.0], [-3.81, -1.347, 0.0], [-7.62, -1.347, 0.0], [-7.62, 4.041, 0.0], [-7.62, -6.735, 0.0], [-1.905, -2.694, 0.0], [-5.715, -8.082, 0.0], [-5.715, 2.694, 0.0], [-9.525, -2.694, 0.0], [-5.715, -2.694, 0.0], [-1.905, -4.041, 1.905], [-5.715, -9.429, 1.905], [-5.715, 1.347, 1.905], [-9.525, -4.041, 1.905], [-5.715, -4.041, 1.905], [-3.81, -10.776, 1.905], [-3.81, -5.388, 1.905], [-7.62, -5.388, 1.905], [-7.62, 0.0, 1.905], [-3.81, 0.0, 1.905], [-7.62, 4.041, 3.81], [-3.81, -6.735, 3.81], [-7.62, -6.735, 3.81], [-7.62, -1.347, 3.81], [-3.81, -1.347, 3.81], [-9.525, -2.694, 3.81], [-1.905, -2.694, 3.81], [-5.715, -2.694, 3.81], [-5.715, 2.694, 3.81], [-5.715, -8.082, 3.81], [-9.517, -4.084, 5.65], [-1.911, -4.02, 5.739], [-5.682, -4.03, 5.726], [-5.726, 1.381, 5.787], [-5.775, -9.463, 5.7], [-7.614, 0.022, 5.697], [-0.042, 0.021, 5.672], [-3.858, -0.064, 5.799], [-7.572, -5.364, 5.684], [-3.805, -5.395, 5.72], [-3.818, -6.882, 7.531], [-7.598, -6.699, 7.57], [-7.521, -1.367, 7.571], [-7.717, 4.128, 7.622], [-9.421, -2.66, 7.455], [-5.746, 2.879, 7.585], [-3.899, -1.309, 7.812], [-2.028, -2.666, 7.667], [-5.795, -8.145, 7.611], [-5.681, -2.842, 7.751], [-3.774, -10.299, 9.142], [-3.81, -5.692, 9.487], [-9.42, -3.786, 9.426], [-2.021, -4.17, 9.434], [-5.74, -4.411, 9.521], [-2.027, 1.349, 9.612], [-7.144, 0.176, 9.743], [-5.64, 2.369, 9.925], [-3.849, -0.363, 10.182], [-7.989, -5.929, 10.183], [-5.67, -1.76, 11.615], [-3.647, -6.736, 11.73], [-6.111, -4.111, 11.859], [-1.72, -1.41, 11.99], [-10.096, -5.104, 12.094], [-8.841, -2.457, 12.058], [-2.874, -3.911, 12.096], [-8.007, 0.404, 12.202], [-5.034, -9.359, 12.22], [-6.82, 3.001, 12.331], [-4.287, 0.228, 12.718], [-6.807, -6.237, 12.909], [-4.056, -6.707, 14.615], [-5.899, -3.198, 14.596], [-2.154, -1.329, 14.687], [-3.991, 2.231, 14.744], [-9.725, -4.987, 14.744], [-7.818, 0.399, 14.805], [-8.726, -2.286, 15.036], [-3.01, -4.037, 15.087], [-4.914, -9.4, 15.146], [-6.838, 3.102, 15.228], [-4.992, -0.498, 15.289], [-6.872, -5.873, 15.382], [-3.307, -8.659, 17.093], [-9.04, -6.859, 17.209], [-3.345, 0.319, 17.153], [-1.43, -3.27, 17.14], [-7.087, -1.483, 17.14], [-5.214, -5.094, 17.143], [-0.46, -0.576, 17.646], [-6.158, 1.249, 17.715], [-4.212, -2.405, 17.603], [-2.31, -5.99, 17.625], [-8.031, -4.139, 17.661], [-6.117, -7.792, 17.641], [-3.328, -8.787, 20.055], [-9.108, -6.799, 20.185], [-3.422, 0.281, 20.041], [-1.48, -3.389, 20.11], [-7.155, -1.443, 20.125], [-5.217, -5.13, 20.037], [-0.665, -0.653, 20.628], [-6.151, 1.246, 20.716], [-4.319, -2.409, 20.631], [-2.391, -6.063, 20.625], [-7.945, -4.156, 20.609], [-6.187, -7.853, 20.646]]}}], "notes_on_the_results": {"notes": ["in cells 1, 2 and 3 the two interfaces together are rich in the semiconductor's anions, as the search could choose among a face's endings and add atoms; a real contact with fewer to draw on could have another barrier", "in all of its cells the two crystals have mixed, so the interface isn't abrupt: the barrier there is that of the mixed layer found, and not of the contact's own crystal and face, and the interface energy includes the heat of that reaction, as far as this thin cell and short search let it go", "the search could add or remove atoms at the chemical potentials given, as if from a reservoir, and the interface energy includes what that gained; had the two crystals been their only source, with pure elements left over, the same cells would give 0.39 J/m², or less if those elements reacted in turn", "the calculated gap is 0.2 to 0.4 eV narrower than the measured one"]}, "run_times": ["structure search with the learned potential PET-MAD, 7 runs (79 to 193 atoms): 442 to 958 s each on 16 vCPUs (AMD EPYC).", "r²SCAN relaxation in our DFT code, 3 runs (79 to 193 atoms): 127 to 754 s each on 16 vCPUs (AMD EPYC, Intel Xeon).", "r²SCAN single point in our DFT code (79 atoms): 287 s on 16 vCPUs (Intel Xeon).", "r²SCAN single point in our DFT code, 2 runs (191 to 193 atoms): 139 to 157 s each on 60 vCPUs (AMD EPYC)."]}